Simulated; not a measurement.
{"formula": "Co4PdS8", "space_group": "C2/m", "property": "plasma frequency and Fermi velocity", "method": {"name": "r²SCAN", "program": "The DFT code and BoltzTraP2 26.3.1", "known_error": "In our tests on 28 metals, its plasma frequencies missed the measured ones by 13% in the median and were mostly too high, most of all in the magnets Fe and FeSn, at 1.7 and 2.6 times the measured."}, "notes": ["BoltzTraP2 interpolated the bands from 5880 irreducible k-points. The sums over the Fermi surface are at 300 K, without spin–orbit coupling. The plasma frequency is Drude's, unscreened. All electrons are taken to have one mean free path λ, which isn't calculated. Correlations that make electrons heavier are left out."], "caution": "Some of these results are doubtful; see the notes after them.", "values": {"plasma_frequency_eV": 1.33, "rms_fermi_velocity_1e5_m_per_s": 2.15, "resistivity_times_mean_free_path_1e-16_ohm_m2": 69.9, "lowest_plasma_frequency_eV": 0.98, "highest_plasma_frequency_eV": 1.58, "resistivity_times_mean_free_path_along_best_axis_1e-16_ohm_m2": 50.0, "resistivity_times_mean_free_path_along_worst_axis_1e-16_ohm_m2": 126}, "structure": {"cell": {"a": 10.799, "b": 6.652, "c": 7.8, "beta": 132.51}, "sites": [["Co", "4g", 0, 0.269, 0], ["Co", "4i", 0.272, 0, 0.5099], ["Pd", "2c", 0, 0, 0.5], ["S", "4i", 0.011, 0, 0.8234], ["S", "4i", 0.4656, 0, 0.166], ["S", "8j", 0.226, 0.2416, 0.6702]], "relaxed_in": "r²SCAN", "starting_structure": "a calculated one from the Alexandria database"}, "ground_state": {"method": "r²SCAN", "program": "dft", "energy_above_hull_meV_per_atom": 70, "magnetic_order": "none"}, "notes_on_the_results": {"notes": ["The plasma frequency is 1.58 eV along [10−1], 1.37 along b and 0.98 at 21° from the normal to the ab plane, with a root mean square of 1.33. On their own k-mesh, these sums have 0.23 states per eV and atom at the Fermi level.", "The resistivity times λ is 50.0 × 10⁻¹⁶ Ω m² at 3° from [10−1], 66.7 along b and 126 at 22° from [101], with a harmonic mean of 69.9.", "In this method it has few carriers, whose number rests on a slight overlap of the bands, so these figures are only rough."]}, "run_times": {"this_property": ["r²SCAN single point with band energies, 14 runs (13 atoms, 6×6×6 k-mesh): from 12 s (bands at 106 k-points) to 41 s (bands at 1,176 k-points) on 16 vCPUs (AMD EPYC), summing to 6.4 min.", "BoltzTraP2, band interpolation and Boltzmann transport, 4 runs (13 atoms, 6 bands): from 3 s (106 irreducible k-points) to 27 s (2,028 irreducible k-points) on 4 vCPUs (AMD EPYC), summing to 41 s.", "BoltzTraP2, band interpolation and Boltzmann transport (13 atoms, 6 bands, 5,880 irreducible k-points): 77 s on 32 vCPUs (AMD EPYC).", "Together these used 2.4 vCPU-hours."]}}